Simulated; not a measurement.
{"formula": "Rb3LiMn2Br8", "space_group": "P-3m1", "property": "magnetic ground state among collinear orders", "method": {"name": "r²SCAN+U+rVV10 (U = 1.7 eV on Mn)", "program": "dft", "known_error": "On oxides and halides with a U in our tests, it told rightly whether a magnet has a net moment or is an antiferromagnet in 158 of 184, missed measured ordered moments by 0.3 μB on average, and gave an order to 10 of 11 that really have none. Its competing phases and elements may have used any of our builds. Put on one zero, their energies agreed within 0.13 meV per atom in nine of ten, but about one magnetic run in fifty ended in another state."}, "notes": ["The moments are spins alone, and a site's is that within a sphere whose radius is about 0.4 of its atom's shortest bond.", "In our tests on five chlorides and bromides, the gap in r²SCAN with a U was up to 1.5 eV too narrow."], "caution": "Some of these results are doubtful; see the notes after them.", "values": {"magnetic_order": "antiferromagnetic", "kind_of_order_is_decided_in_this_method": true, "net_moment_μB_per_formula_unit": 0.0, "site_moments_μB": {"Mn": [4.37, -4.37]}, "list_of_orders": [{"order": "the ground state's order (spins opposed in 2/3 of the Mn–Mn pairs at 5.84 Å and 2/3 at 7.13 Å)", "energy_meV_per_magnetic_atom": -2.0}, {"order": "spins opposed in 1/3 of the Mn–Mn pairs at 5.84 Å and 2/3 at 7.13 Å", "energy_meV_per_magnetic_atom": -1.9}, {"order": "spins opposed in 2/3 of the Mn–Mn pairs at 5.84 Å and 1/3 at 7.13 Å", "energy_meV_per_magnetic_atom": -1.6}, {"order": "spins opposed in all of the Mn–Mn pairs at 5.84 Å and all at 7.13 Å", "energy_meV_per_magnetic_atom": -1.6}, {"order": "parallel spins", "energy_meV_per_magnetic_atom": 0}]}, "structure": {"cell": {"a": 7.506, "c": 9.573}, "sites": [["Rb", "1a", 0, 0, 0], ["Rb", "2d", "1/3", "2/3", 0.3897], ["Li", "1b", 0, 0, 0.5], ["Mn", "2d", "1/3", "2/3", 0.7959], ["Br", "2d", "1/3", "2/3", 0.0506], ["Br", "6i", 0.1606, 0.8394, 0.6793]], "relaxed_in": "r²SCAN+U+rVV10 (U = 1.7 eV on Mn)", "starting_structure": "a calculated one from the Alexandria database"}, "ground_state": {"method": "r²SCAN+U+rVV10", "program": "dft", "energy_above_hull_meV_per_atom": 56}, "notes_on_the_results": {"notes": ["By their coarse meshes of k-points, the list's energies can be several meV off.", "Spins are opposed in 2/3 of the Mn–Mn pairs at 5.84 Å and in 2/3 at 7.13 Å. The spins form alternating (102) layers, 3.9 Å apart.", "This is the lowest state found from eight collinear starts. The list's distances and energies, per Mn, are from rougher runs with fewer k-points, on the structure relaxed from parallel spins. With the full k-points, and relaxed only where that promised a gain, this state lies 2.0 meV per Mn below parallel spins. Relaxing this order promised next to no gain, so its structure is the one to which the parallel start relaxed. The list leaves out further states, from −1.4 up."]}}